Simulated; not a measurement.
{"formula": "CoAsS", "space_group": "Pmn2_1", "property": "point defect", "of": {"defect": "O on S's site"}, "method": {"name": "r²SCAN supercell at one k-point, searched from several starting structures in PBEsol, corrected for its size, and set against HSE06's band edges", "program": "VASP 6.6.1, with our DFT code for the band edges and the permittivity, and pydefect 0.10.1 for the correction", "known_error": "This sort of defect wasn't checked systematically, but donors' levels deeper than 0.1 eV were 0.4 eV from measured ones on average, and anion vacancies' 0.6 eV; formation energies were 0.5 eV off for Schottky and Frenkel pairs, nearly all in halides, and a like calculation of neutral oxygen vacancies was 0.8 eV off; those tests had no host whose gap r²SCAN closes."}, "notes": ["O₂ is taken as no richer than at 1000 K and 1 bar, and all else is at 0 K.", "An electron that might trap itself beside it wasn't sought. Only the nearest neighbours are listed, so longer bonds may be left out. HSE06 may make the gap of a non-magnetic compound of Co far too wide, as it does pyrite's by over 1 eV, so levels may lie nearer one edge or both than is given. The edges' error also passes into the formation energies of charged states, and of those with a shallow or localised carrier."], "caution": "Some of these results are doubtful; see the notes after them.", "values": {"host_band_gap_eV": 0.82, "stable_charges": [0], "transition_levels": [], "formation_energy_with_fermi_level_at_valence_band_top_eV": {"0": 1.11}, "formation_energy_with_fermi_level_in_mid_gap_eV": 1.11, "growth_for_these_energies": {"favours_the_defect": "most", "chemical_potentials_from_elements_at_0_K_eV": {"O": -1.98, "S": -0.7}, "in_equilibrium_with": ["solid CoAs₃ from the Materials Project", "solid As₂O₃ from the Materials Project", "solid Co₃O₄ from the Materials Project"]}}, "structure": {"cell": {"a": 3.467, "b": 4.585, "c": 5.546}, "sites": [["Co", "2a", 0, 0.2388, 0], ["As", "2a", 0, 0.4585, 0.3758], ["S", "2a", 0, 0.0512, 0.6258]], "relaxed_in": "r²SCAN", "starting_structure": "a measured one from the Crystallography Open Database"}, "ground_state": {"method": "r²SCAN", "program": "our DFT code", "energy_above_hull_meV_per_atom": 0, "magnetic_order": "none"}, "notes_on_the_results": {"notes": ["Charges from +2 to −2 were calculated, in a supercell of 60 atoms whose images lie 10.0 Å apart. There, at one mean-value k-point, away from Γ, VASP relaxed 15 defect structures with PBEsol, and then, with r²SCAN, the best at each charge that the defect held. A relaxation stops, often at its first step in the second functional, once it is predicted to gain under 4 meV more in the first or 8 meV in the second, and that gain is counted. One that runs out of steps may have up to 50 meV left. The size correction (after Kumagai and Oba) uses a static permittivity of 20 to 23 by axis. That permittivity may not be converged.", "Aligned by the mean electrostatic potential, HSE06's valence-band top lies 0.28 eV below r²SCAN's, and its conduction-band bottom 0.50 eV above r²SCAN's, whose gap is 0.04 eV with the supercell's settings. Since its bands meet or nearly do, r²SCAN's edges needn't be the same states as HSE06's, so whatever rests on them is rough. Unless it is said below, a deep level stays put while those edges move, so its depth changes by that edge's shift.", "The defect is neutral at every Fermi level, with no level in the gap.", "At a charge of 0, it has 1 As at 1.86 Å and 3 Co at 2.17 to 2.47 Å, where S had 3 Co at 2.25 to 2.29 Å and 1 As at 2.33 Å, and lies 0.3 Å off the site.", "The remaining notes are on the crystal's structure and ground state.", "The crystal's relaxation began in space group P2_1 with 6 atoms in the primitive cell, and ended within 0.03 Å of the higher symmetry of space group Pmn2_1.", "In r²SCAN, a gap as narrow as this crystal's is often half the real one, or less."]}, "run_times": {"this_property": ["Our DFT code, r²SCAN single point (6 atoms, 96 k-points): 7 s on 4 vCPUs (AMD EPYC).", "Our DFT code, HSE06 single point with band energies (6 atoms, 192 k-points, bands at 5 k-points): 79 s on 16 vCPUs (AMD EPYC).", "Our DFT code, HSE06 single point (6 atoms, 192 k-points): 46 s on 16 vCPUs (AMD EPYC).", "Our DFT code, r²SCAN single point with band energies (6 atoms, 250 k-points, bands at 4 k-points): 9 s on 4 vCPUs (AMD EPYC).", "Our DFT code, r²SCAN DFPT Γ-point phonons, permittivity and Born charges with their ground state (6 atoms, 240 k-points, further k-points of its own for the field's response): 31 s on 16 vCPUs (AMD EPYC).", "pydefect, finite-size charge corrections, 12 runs: 2 s each on 4 vCPUs (AMD EPYC), summing to 24 s.", "Its runs, timed or not, include those on the perfect crystal, and any on an element, but not those behind its hull of competing phases."]}}